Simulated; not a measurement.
{"formula": "Li8RhO6", "space_group": "R-3", "property": "electric field gradients and quadrupole couplings", "method": {"name": "r²SCAN", "program": "dft", "known_error": "In our tests on 74 crystals, none a known magnet or with a U, 83 quadrupole couplings lay typically 10% from the measured ones, but small ones can be far off, and in four salts with nearly degenerate d orbitals Fe's Mössbauer splittings were mostly 1.6 to 3 times too large."}, "notes": ["The gradients are for atoms at rest. Vzz is the tensor's principal value of largest size. A coupling is the size of eQVzz/h, for the isotope's tabulated quadrupole moment Q (Stone, IAEA, INDC(NDS)-0833, 2021). A site's number counts its element's sites in the structure's order.", "The remaining notes are on the crystal's structure and ground state.", "r²SCAN can choose the wrong magnetic order, or give one to a crystal that really has none."], "caution": "The crystal's structure or ground state is in some doubt; see the notes after the results.", "structure": {"cell": {"a": 5.372, "c": 14.88}, "sites": [["Li", "6c", 0, 0, 0.3407], ["Li", "18f", 0.0172, 0.3178, 0.2161], ["Rh", "3a", 0, 0, 0], ["O", "18f", 0.0104, 0.3151, 0.0795]], "relaxed_in": "r²SCAN", "starting_structure": "a calculated one, made by putting other elements into a structure from the Materials Project or the Crystallography Open Database and relaxing it with the learned potential PET-OMat"}, "values": {"sites": {"Li1": {"Vzz_1e21_V_per_m2": 0.12, "asymmetry": 0.35, "Vzz_axis": "at 65° to its shortest bond (to O)", "isotope": "7Li", "quadrupole_coupling_size_MHz": 0.116, "highest_NQR_line_MHz": 0.059}, "Li2": {"Vzz_1e21_V_per_m2": 0.129, "asymmetry": 0.3, "isotope": "7Li", "quadrupole_coupling_size_MHz": 0.124, "highest_NQR_line_MHz": 0.063}, "Rh": {"Vzz_1e21_V_per_m2": -18.7, "asymmetry": 0.02}, "O": {"Vzz_1e21_V_per_m2": 9.75, "asymmetry": 0.13, "isotope": "17O", "quadrupole_coupling_size_MHz": 6.04, "highest_NQR_line_MHz": 1.81}}}, "ground_state": {"method": "r²SCAN", "program": "dft", "energy_above_hull_meV_per_atom": 8, "magnetic_order": "antiferromagnetic"}, "notes_on_the_results": {"notes": ["The gradients are those of the magnetic state, whose order, uneven filling of the orbitals or slight distortion can give a site a gradient or an asymmetry that the structure's symmetry forbids. Where it makes a site's atoms differ, the largest is given. Vzz runs from −0.099 to +0.129 at Li2 and from +8.28 to +9.75 at O. An NQR line leaves out the hyperfine field of that order, which would split it.", "The remaining notes are on the crystal's structure and ground state.", "In its magnetic order, a distortion strains the crystal by up to 1.3% and shifts atoms by up to 0.06 Å, which is averaged out in the structure that is given.", "Without a U, the gap in r²SCAN of a compound with moments on an open d shell can be several times too narrow.", "The ground state leaves out spin–orbit coupling, which is strong on Rh, and can change or remove the moments, and with them the order and any gap."]}, "run_times": {"this_property": ["r²SCAN single point with electric field gradients (30 atoms, 400 k-points, spin-polarised): 82 s on 16 vCPUs (Intel Xeon)."]}}